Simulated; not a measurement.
{"formula": "HfZrCu4Al2", "space_group": "P-6m2", "property": "relaxed structure and formation energy", "method": {"name": "r²SCAN", "program": "dft", "known_error": "On alloys and other crystals with few anions or none in our tests, it missed measured formation enthalpies by 0.05 eV per atom and volumes by 1.5% on average. Its competing phases and elements may have used any of our builds. Put on one zero, their energies agreed within 0.13 meV per atom in nine of ten, but about one magnetic run in fifty ended in another state."}, "notes": ["A learned potential took the relaxation's first steps, and DFT finished it. No distortion of lower symmetry was looked for, except any that an order of spins or orbitals brings, so the crystal may be unstable against one.", "The values with spin–orbit coupling rest on a further run, with no atom moved. All the others leave it out.", "The hull is built from a list of measured and predicted phases of these elements, in the same method. Most of those were relaxed by a learned potential and then loosely by DFT, which in a few left the potential's cell as it was.", "In our tests the cohesive energies of 22 transition metals missed by 0.4 eV per atom on average, and a compound carries its elements' errors in proportion.", "The states at the Fermi level are averaged over about 0.1 eV.", "A label such as Cu1 counts that element's sites, in the structure's order.", "The formation energy is relative to hcp Hf, ω-Zr (lower in r²SCAN than its usual form), fcc Cu and fcc Al.", "Our list of phases has no other structure of this formula, so none was compared."], "values": {"formation_energy_eV_per_atom": -0.378, "energy_above_hull_meV_per_atom": 10, "cohesive_energy_eV_per_atom": 4.73, "band_gap_eV": 0.0, "states_at_fermi_level_per_eV_per_atom": 0.33, "unenhanced_sommerfeld_coefficient_mJ_per_K2_per_mol_of_atoms": 0.78, "density_g_per_cm3": 7.94, "volume_Å3_per_atom": 15.11, "magnetic_order": "none", "formation_energy_with_spin_orbit_eV_per_atom": -0.378, "band_gap_with_spin_orbit_eV": 0.0, "states_at_fermi_level_with_spin_orbit_per_eV_per_atom": 0.33, "dimensions_of_bonding": 3, "is_polar": false, "nearest_neighbours_Å": {"Cu–Al": 2.51, "Hf–Cu": 2.68, "Zr–Cu": 2.71}, "neighbours": {"Hf": "8 Cu (2 at 2.68 and 6 at 2.73 Å) and 6 Al at 3.13 Å", "Zr": "8 Cu (2 at 2.71 and 6 at 2.75 Å) and 6 Al at 3.13 Å", "Cu1": "3 Al at 2.51 Å, 4 Cu (1 at 2.61 and 3 at 2.80 Å), 1 Hf at 2.68 Å and 3 Zr at 2.75 Å", "Cu2": "3 Al at 2.52 Å, 4 Cu (1 at 2.54 and 3 at 2.80 Å), 1 Zr at 2.71 Å and 3 Hf at 2.73 Å", "Al": "6 Cu (3 at 2.51 and 3 at 2.52 Å), 3 Hf at 3.13 Å and 3 Zr at 3.13 Å"}, "shortest_distances_of_other_pairs_Å": {"Al–Al": 3.97}, "lowest_mixture_of_other_formulas": [{"formula": "Zr6Cu16Al7", "space_group": "Fm-3m", "share_of_atoms": 0.604, "formation_energy_eV_per_atom": -0.39, "structure_is_from": "the Materials Project"}, {"formula": "HfCuAl", "space_group": "P-62m", "share_of_atoms": 0.247, "formation_energy_eV_per_atom": -0.441, "structure_is_from": "Alexandria"}, {"formula": "Hf6Cu16Al7", "space_group": "Fm-3m", "share_of_atoms": 0.091, "formation_energy_eV_per_atom": -0.364, "structure_is_by_analogy": true}, {"formula": "Hf7Cu10", "space_group": "Cmce", "share_of_atoms": 0.058, "formation_energy_eV_per_atom": -0.19, "structure_is_from": "the Materials Project"}], "energy_above_that_mixture_meV_per_atom": 10}, "structure": {"cell": {"a": 4.186, "c": 7.964}, "sites": [["Hf", "1a", 0, 0, 0], ["Zr", "1d", "1/3", "2/3", 0.5], ["Cu", "2g", 0, 0, 0.3364], ["Cu", "2h", "1/3", "2/3", 0.1592], ["Al", "2i", "2/3", "1/3", 0.2494]], "relaxed_in": "r²SCAN", "before_relaxation": {"source": "a calculated one from the Open Quantum Materials Database", "space_group": "P-6m2", "cell": {"a": 4.203, "c": 7.976}, "sites": [["Hf", "1a", 0, 0, 0], ["Zr", "1d", "1/3", "2/3", 0.5], ["Cu", "2g", 0, 0, 0.3377], ["Cu", "2h", "1/3", "2/3", 0.1587], ["Al", "2i", "2/3", "1/3", 0.2501]]}}, "notes_on_the_results": {"notes": ["No lower state came from starting with parallel or opposed spins."]}, "run_times": {"relaxation_and_ground_state": ["The learned potential PET-MAD, first guess at the structure, which DFT may not use (8 atoms): 12 s on 4 vCPUs (AMD EPYC).", "r²SCAN single point, 10 runs: from 6 s (8 atoms, 405 k-points, light settings) to 52 s (16 atoms, 243 k-points, spin-polarised, light settings) on 4 vCPUs (AMD EPYC), summing to 2.9 min.", "r²SCAN single point, 2 runs (16 atoms, spin-polarised, light settings): 29 s (300 k-points) and 30 s (250 k-points) on 16 vCPUs (AMD EPYC).", "r²SCAN relaxation (8 atoms, 405 k-points, 5 steps): 18 s on 4 vCPUs (AMD EPYC).", "r²SCAN relaxation (8 atoms, 1,008 k-points, 4 steps): 13 s on 16 vCPUs (AMD EPYC).", "r²SCAN single point with band energies (8 atoms, 500 k-points, bands at 168 k-points): 34 s on 4 vCPUs (AMD EPYC).", "r²SCAN single point with density of states (8 atoms, 196 k-points, 1,568-point k-mesh for the density of states): 21 s on 4 vCPUs (AMD EPYC).", "r²SCAN+SOC single point with density of states (8 atoms, 196 k-points, 1,568-point k-mesh for the density of states): 26 s on 16 vCPUs (AMD EPYC).", "Together these used 43 vCPU-minutes."]}}